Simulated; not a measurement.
{"material": "amorphous SiO₂/largely crystalline HfO₂ with an oxide layer of B, at 3.6×10¹⁴ cations/cm²", "family": "thinner and thicker dipole layers between amorphous silica and largely crystalline hafnia", "design": {"dopant": "B", "codopant": null, "share": 50, "cations": 4}, "added_cations_1e14_per_cm2": {"B": 3.63}, "method": "Learned potentials made this structure. NEP89 quenched the two films, and PET-MAD relaxed them, and then, with every mass set to 25 u, melted the middle of the stack at 5000 K, held it at 3200 K for 4.5 ps, cooled it to 1400 K in 9 ps and then to 100 K, and relaxed it. r²SCAN in our DFT code at 500 eV (PAW, Γ point, dipole correction) then relaxed it for up to 12 steps, towards 0.12 eV/Å. Atoms tagged 0 stayed where the potentials put them, and those tagged 2 moved as one body. The undoped stacks' and crystalline oxides' values were calculated beforehand in our DFT code, with the same PAW files. A threshold shift is the vacuum step of a blank, which is the same stack with a layer of HfO₂, less this stack's. The blank's layer has as many cations as this one. What HSE06 adds to the blank is taken from a blank with eight. No cell was tested for whether bonds still join the silica to the hafnia.", "check_against_measurements": {"summary": "At these doses this method failed its check, on La, Al and Y. With 4 cations their shifts from the blank were 0.165 V off (root mean square), where predicting no shift gives 0.166, and with 12 they were 0.37 V off, against 0.29. From the stack with no layer, which wasn't the check's zero, they were 0.05 and 0.20 V off. At both doses the three came out in the measured order, and differences between them were 0.04 and 0.31 V off, against 0.26 and 0.47 for predicting none. The measured values were interpolated or scaled from other doses. The other elements, and the gap, thickness and energy, are unchecked.", "properties": {}}, "limits": "There is no silicon channel, gate metal or fixed charge, and the layer was put at the interface by hand. The potentials have no explicit long-range electrostatics. PET-MAD's energies favour large dipoles more than r²SCAN's do, so it probably exaggerates differences between layers. The slab's free faces can set its gap. The melt's height is fixed by an assumed volume for each oxide, which the added thickness mostly repeats.", "zero_of_the_shifts": "The blank only adds HfO₂ to HfO₂, which should shift nothing, yet its vacuum step lies 0.21 ± 0.05 V from that of the stack with no layer, for an unknown cause. So the zero of these shifts is unsure by about that much, and those from the blank were mostly more negative than the measured ones. This layer's mean shift is negative from the blank and positive from the stack with no layer, so the calculation doesn't show which way it moves a threshold.", "cells": 127, "threshold_shift_V": {"mean": -0.098, "standard_error": 0.08}, "added_thickness_angstrom": {"mean": 1.155, "standard_error": 0.023}, "slab_gap_r2SCAN_plus_HSE06_opening_eV": {"mean": 5.105, "standard_error": 0.045}, "energy_per_cation_from_crystalline_oxide_eV": {"mean": 0.16, "standard_error": 0.061}, "single_cells_shifts_V": [0.28, -0.76, -0.04, 0.55, 0.49, -0.06, 0.23, 0.91, -0.2, -0.21, 0.78, 0.89, -1.31, 0.91, -0.33, 0.25, 0.44, 1.15, -0.22, -0.36, 0.11, -0.56, -0.41, 0.82, 0.7, -0.18, -0.78, -1.17, -2.92, 0.25, 0.15, 0.05, -0.63, 0.62, -2.19, -0.75, 2.16, -1.98, -1.02, -0.07, -1.66, -0.51, -1.69, 1.55, -0.58, 0.73, -0.68, 0.05, 3.4, -0.65, -0.86, 0.31, -0.23, -0.18, -0.23, -0.7, 0.21, -0.87, 0.2, 0.33, -1.13, 0.45, -1.27, 0.69, -1.28, -0.11, 0.86, -1.18, 0.99, 0.14, 0.37, 0.93, -1.87, 0.54, -1.02, -0.86, -0.38, 0.97, -0.8, 0.26, 0.69, 0.17, -0.05, -0.83, -0.62, -0.26, 0.21, -1.3, -0.46, 1.11, 0.38, -0.07, 0.36, -2.21, 0.27, 0.25, 0.09, -0.44, -0.05, 0.18, -1.05, 1.38, -1.07, -0.52, -0.04, 1.87, 0.27, -0.47, 0.6, -0.14, -0.58, 0.28, -0.02, -0.24, -0.23, -1.49, 1.16, 0.15, -1.02, 1.01, -0.01, -0.89, -0.15, 0.03, 0.16, 0.52, 0.75], "report": "Means over 127 cells, each ± its standard error. Learned potentials melted, quenched and relaxed them, and r²SCAN relaxed their middles further.\nLeft out: 1 because the gap was under 0.2 eV.\nThreshold shift from the blank: −0.10 ± 0.08 V. Single cells scatter by 0.90 V, with quartiles of −0.64, −0.05 and +0.38 V.\nThat is a dipole of −0.07 ± 0.06 D for each added cation, counted positive where the hafnia's side is positive.\nFrom the stack with no layer, the shift would be +0.11 ± 0.08 V. At this dose that zero came nearer the measurements, on the three elements that were compared. The two zeros give opposite signs here.\nFormal ionic charges on the same atoms, with no electronic screening, would give +0.11 ± 0.30 V from the blank.\nIn 4 of the cells, HSE06 at fixed atoms moves the shift by +0.01 ± 0.02 V. That isn't included.\nNo measured shift was compared for B.\nB: effective coordination number 3.0, with B–O bonds of 1.37 Å. Of its oxygens, 33% also bind Si and 66% Hf. Its depths have a standard deviation of 1.8 Å.\nAgainst the stack with no layer, Si–O–Si bridges change by −0.4 ± 0.2 a cell, and oxygens on just one Si by +0.9 ± 0.4. Against the blank, whose HfO₂ itself opens about two bridges, they change by +1.1 ± 0.2 and −2.2 ± 0.4.\nThickness added to the stack with no layer: +1.15 ± 0.02 Å. The melt was held 1.03 Å taller, by an assumed 28.4 Å³ for each added cation with its oxygen, so this thickness mostly repeats an input.\nGap of the whole slab: 5.10 ± 0.05 eV, against 5.13 in the blank. It is r²SCAN's mean of 4.01 eV, plus the 1.09 eV that HSE06 adds in 4 of the cells.\nIn r²SCAN the highest filled state lies 95% on O, with 37% in the two unmelted outer layers. In r²SCAN the lowest empty state lies 54% on Hf, 43% on O, with 65% in the two unmelted outer layers. A state's shares are as our DFT code divides it among the atoms, and another division would give other shares.\nEnergy to take in a cation from B₂O₃ (space group 152, relaxed in r²SCAN in VASP): +0.16 ± 0.06 eV. It includes what the fast quench leaves in the glass.\nThe blank's layer has as many cations as this one. What HSE06 adds to the blank is taken from a blank with eight. No cell was tested for whether bonds still join the silica to the hafnia.\nr²SCAN's root mean square force on the melted atoms was 0.18 eV/Å before it relaxed them. The largest force left in a cell has a median of 0.10 eV/Å, and is at most 1.77.", "run_times": ["melt and quench of 2 cells with the learned potential PET-MAD, 64 runs (154 atoms): 2,157 to 5,452 s each on 4 vCPUs (AMD EPYC, Intel Xeon).", "r²SCAN relaxation in our DFT code, 128 runs (154 atoms): 102 to 802 s each on 16 vCPUs (AMD EPYC, Intel Xeon).", "HSE06 single point in our DFT code, 4 runs (154 atoms): 323 to 417 s each on 16 vCPUs (AMD EPYC)."]}